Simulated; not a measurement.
{"formula": "GeSi", "space_group": "F-43m", "property": "point defect", "of": {"defect": "Ga on Si's site"}, "method": {"name": "DD-RSH-CAM supercell at one k-point, with the atoms relaxed from where r²SCAN left them after a search in PBEsol, and corrected for its size, with r²SCAN's changes of energy in a larger supercell of 128 atoms", "program": "VASP 6.6.1, with our DFT code for the band gap and the permittivities, our DFT code for the step to the valence-band top, and pydefect 0.10.1 for the correction", "known_error": "Four deep acceptors' levels were 0.4 to 1.2 eV deeper than measured; those tests had no larger supercell and no relaxation in the hybrid. This method failed a later check on impurities of many sorts, though it would have passed without the cases in Ge. It missed 6 of 24 measured levels, and we allowed at most a fifth. With each missed one put at a band edge, it was off by 19% of the gap on average, and a guess of mid-gap by 28%. That leaves out 82 more, which it hadn't settled or hadn't been run for. Of the 17 in hosts other than Ge it missed 3, and was off by 14%, against that guess's 25%. Any check of this hybrid's levels against measurement, here or in the notes, used r²SCAN's step from the supercell's highest filled level to the valence-band top. None was repeated with the hybrid's own step, which is used here. That step is calculated in our DFT code, and is taken to be the same in VASP."}, "notes": ["Charges from +1 to −1 were calculated, in a supercell of 54 atoms whose images lie 11.8 Å apart. There, at one mean-value k-point, away from Γ, VASP relaxed eight defect structures with PBEsol, and then, with r²SCAN, the best at each charge that the defect held. A relaxation stops, often at its first step in the second functional, once it is predicted to gain under 4 meV more in the first or 8 meV in the second, and that gain is counted. One that runs out of steps may have up to 50 meV left. The size correction (after Kumagai and Oba) uses a static permittivity of 13.0.", "Only the nearest neighbours are listed, so longer bonds may be left out."], "caution": "Some of these results are doubtful; see the notes after them.", "structure": {"cell": {"a": 5.545}, "sites": [["Ge", "4a", 0, 0, 0], ["Si", "4c", 0.25, 0.25, 0.25]], "relaxed_in": "r²SCAN", "starting_structure": "a calculated one from the Materials Project"}, "values": {"host_band_gap_eV": 1.01, "stable_charges": [0, -1], "transition_levels": [{"charges": "0/-1", "above_valence_band_eV": null, "below_conduction_band_eV": null}]}, "ground_state": {"method": "r²SCAN", "program": "our DFT code", "energy_above_hull_meV_per_atom": 13, "magnetic_order": "none"}, "notes_on_the_results": {"notes": ["VASP then relaxed the perfect cell and two of the defect's structures in DD-RSH-CAM, on the same lattice. The perfect cell's atoms hardly moved. The valence-band top is the perfect cell's highest level, moved by DD-RSH-CAM's own step from its k-point to the true top, and the gap of 1.0 eV is DD-RSH-CAM's by our DFT code. The step from the perfect cell's highest filled level to the valence-band top is 0.23 eV, by two DD-RSH-CAM runs in our DFT code on r²SCAN's structures: the perfect supercell at its one k-point, and the crystal's own cell on a k-mesh. Having only one k-point shifts that level, usually downwards through the exact exchange, and counting the step from it cancels that error. DD-RSH-CAM's share of exact exchange falls from 100% at short range to 8% at long range, which is the inverse of the crystal's electronic permittivity, and is half way between at 0.4 Å.", "A carrier is widely spread in the hybrid. In so small a cell its exchange with itself and the size correction then make its level too deep, so that isn't settled. In our tests such acceptors came out 0.15 to 0.35 eV deeper than measured.", "With r²SCAN, VASP also relaxed the states that are stable or nearly so in a larger supercell, of 128 atoms whose images lie 15.7 Å apart, and corrected them likewise. That changed their energies by −0.02 eV at −1. DD-RSH-CAM wasn't run in that cell, and its energies at those charges are given the same changes.", "As the Fermi level rises through the gap, the defect's charge goes from 0 to −1. (0/−1) isn't settled, and came out 0.20 eV above the valence-band top and 0.81 eV below the conduction-band bottom. No positive state was found to be stable in the gap.", "Counting from the valence-band top, the study from r²SCAN's energies, in HSE06's gap of 1.1 eV, has (0/−1) shallow, about 0.032 eV from the valence-band top by a hydrogen-like model.", "At a charge of −1, it has 4 Ge at 2.42 Å, where Si had 4 Ge at 2.40 Å. At a charge of 0, with one unpaired electron and 31% of the atoms' spin on three Ge and one Ga, it has 4 Ge at 2.42 to 2.45 Å, where Si had 4 Ge at 2.40 Å.", "The defect's own relaxation in DD-RSH-CAM gained 0.01 eV at 0 and 0.00 eV at −1. At a charge of 0 a carrier has a wide orbital, which in so small a cell gains up to 0.14 eV too much by exchange with itself, so it may be bound that much less.", "The following capture's numbers are only for information, and aren't settled, since its level isn't. At a charge of 0 the defect can capture an electron from the conduction-band bottom, which frees 0.81 eV. The atoms then move, by 0.7 amu^½ Å in mass-weighted distance, and give 0.07 eV to phonons, so the emission peaks at 0.74 eV. They relax too little within the cell for the phonons' energy to be told from noise, but by a classical estimate the band is 0.14 eV wide at half its height at 300 K. As it came, that energy is 44 meV, for a Huang–Rhys factor of 1.5, which is only for information. The two states' parabolas cross 2.0 eV up, which is the classical barrier to capture without light. Any error in DD-RSH-CAM's gap passes into these energies.", "Another form of this crystal is 5 meV per atom lower, so this one may be unstable to a distortion that this supercell can't hold.", "The functionals r²SCAN, HSE06 and DD-RSH-CAM agree that this defect can turn negative (an acceptor level), and that it is stable at a charge of 0 and −1. A level counts here however deep it is, and needn't dope the crystal. No level has a value in two of them. These results aren't independent: each hybrid starts from r²SCAN's structures and spins and tries no other charge, and r²SCAN takes HSE06's band edges.", "The remaining notes are on the crystal's structure and ground state.", "At its size, the gap in r²SCAN is typically 20 to 40% too narrow, by our tests, and can be under half the real one."]}, "run_times": {"this_property": ["Our DFT code, r²SCAN DFPT permittivity and Born charges with their ground state (2 atoms, 7×7×7 k-mesh, 10×10×10 k-mesh for the density and further k-points of its own for the field's response): 20 s on 4 vCPUs (Intel Xeon Platinum 8488C).", "Our DFT code, RPA@r²SCAN dielectric matrix at one q-point with its ground state (2 atoms, 2×2×2 k-mesh, 383 empty bands, 150 eV screening cutoff): 2 s on 4 vCPUs (AMD EPYC).", "Our DFT code, DD-RSH-CAM single point (2 atoms, 7×7×7 k-mesh): 4 s on 16 vCPUs (AMD EPYC).", "Our DFT code, DD-RSH-CAM's screened stand-in single point with band energies (2 atoms, 7×7×7 k-mesh, bands at 3 k-points): 7 s on 16 vCPUs (AMD EPYC).", "Our DFT code, r²SCAN single point (2 atoms, 6×6×6 k-mesh): 2 s on 4 vCPUs (AMD EPYC 9R05).", "Our DFT code, HSE06 single point with band energies (2 atoms, 7×7×7 k-mesh, bands at 3 k-points): 6 s on 16 vCPUs (AMD EPYC).", "Our DFT code, r²SCAN single point with band energies (2 atoms, 432 k-points, bands at 4 k-points): 3 s on 4 vCPUs (Intel Xeon 6975P-C).", "Our DFT code, r²SCAN DFPT Γ-point phonons, permittivity and Born charges with their ground state (2 atoms, 7×7×7 k-mesh, 10×10×10 k-mesh for the density and further k-points of its own for the field's response): 12 s on 4 vCPUs (Intel Xeon 6975P-C).", "pydefect, finite-size charge corrections, 11 runs: 2 to 3 s each on 4 vCPUs (AMD EPYC), summing to 23 s.", "Our DFT code, DD-RSH-CAM single point of the perfect supercell for the step to the valence-band top (54 atoms, 1 k-point): 11 s on 16 vCPUs (Intel Xeon).", "Our DFT code, DD-RSH-CAM single point with band edges for the step to the valence-band top (2 atoms, 576 k-points): 10 s on 16 vCPUs (Intel Xeon).", "Its runs, timed or not, include those on the perfect crystal, and the semilocal search for the defect's structures."]}}